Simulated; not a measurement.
{"property": "core-level binding energies and their shifts (XPS)", "surface": "α-cristobalite SiO₂(101) with 2.4 OSiMe₃ and 2.4 OH per nm²", "species": "butanal (butanal), adsorbed whole. No atom of it is within bonding distance of the surface. It accepts 1 hydrogen bond.", "structure_from": "r²SCAN+rVV10 in our DFT code relaxed it, after a search with a learned potential. It's the lowest structure found in which the adsorbate stays whole, but the search also met a lower product of a reaction. In that functional it lies at -0.74 eV from the clean slab and the free adsorbate.", "series": ["Core levels after adsorption of aldehydes and ketones on α-cristobalite SiO₂(101) with 2.4 OSiMe₃ and 2.4 OH per nm², changing the groups on the carbonyl", "Core levels after adsorption of butanal on the metals, nitrides and oxides that meet in selective deposition, changing the surface"], "slab": "The slab was cut from the bulk crystal, with two sheets of tetrahedra. Its lowest layers are held at the bulk's places, and their cut bonds are capped with H. Its top was annealed with the learned potential PET-MAD-S 1.6, and r²SCAN+rVV10 then chose among several forms. SiMe₃ took the place of H in half of the silanols. Here its cell has 65 O, 36 Si, 56 H and 16 C in all, on 1.63 nm², which makes 0.61 of the added species per nm². The groups are crowded, and this is one of several ways to place them.", "definition": "A binding energy is the energy that takes one electron out of that atom's core shell, with the other electrons relaxed and the nuclei held, as in the main line of an X-ray photoelectron spectrum (XPS). It counts from the clean face's vacuum level, with the substrate's own lines held where they are on the clean face, as spectra are aligned in practice. A measured spectrum counts from the sample's Fermi level, and so lies several eV lower, so it's the distances between the lines here, the substrate's included, that compare with one. A shift is this line less the other, so that a positive one is a higher binding energy. Its initial-state part is the change in the depth of the shell's Kohn–Sham level without a hole, and its final-state part is the rest, which is negative where the hole is better screened. Satellites, multiplets and vibrations are left out.", "method": "Plane-wave PAW DFT in VASP 6.6.1, in r²SCAN, HSE06 and PBEsol, all on that one structure, with a cutoff of 450 eV, real-space projectors, Gaussian smearing of 0.05 eV, the Γ point, and the Coulomb kernel cut off across the vacuum. The PAW files are O, Si_GW, H and C. Each energy is the difference of two self-consistent total energies, with and without the hole (ΔSCF). The hole is spherical and has no spin, and the rest of the core is frozen. The runs have no spin. The electron leaves the slab. Our own classical correction turns the thin slab, with a hole in every cell, into a thick solid with one hole. It treats the hole as a charge in a layered dielectric (after Komsa and Pasquarello, Phys. Rev. Lett. 110, 095505, 2013), whose permittivity is the slab's own answer to a field in r²SCAN. With a hole the bands' fillings are held, with few or no empty bands, so VASP's warnings of too few bands and of their order are expected. The energy is minimised until a step gains under 3 meV, or for at most 16 steps (twice, if those still gain over 30), in PBEsol from the ground state's orbitals, and then in each other functional from the last one's. That aims at the state which grows out of the ground state, though where the hole pulls an empty level down, electrons can drift into it. Charges are Bader's, from critic2, and count the hole's own. They're only a rough guide to a shift, since a hole makes its atom's basin swell, and the border between two atoms of one element moves easily. So a species' gain of Bader electrons overstates what the hole draws from the slab, most of all where its atom is bonded to the surface. A bond here is a distance within about 0.4 Å of the sum of two covalent radii.", "scale": "The calculation gives only differences, so each functional is made to match one measured line of each element, which no shift depends on: O 1s at 539.9 eV in H2O gas (as given by Ozaki et al., 2016); C 1s at 290.84 eV in CH4 gas (as given by Wang and Chong, 2025); Si 2p3/2 at 107.1 eV in SiH4 gas (our estimate from the 107.3 eV that Ozaki et al., 2016 give for Si 2p, which we take for the doublet's centre).", "known_errors": "Our lab check was on OH, water and small molecules on oxides, half of them on TiO₂. r²SCAN missed 14 measured shifts between two lines of one element in one sample by 0.30 eV on average, or 11% of their mean size (HSE06 by 0.31 eV and PBEsol by 0.29 eV), and by 1.1 at most, and had the right sign in 14 of the 14 of 0.2 eV or more. It missed 4 distances between lines of unlike elements by 0.34 eV on average, or 0.16% (HSE06 by 0.26 eV and PBEsol by 0.53 eV), and by 0.5 at most. That met our own marks. It had no case like this one, with such a species on this sort of substrate, so these values' errors may be larger. On the molecules by which we chose the PAW files, r²SCAN's shifts differed on average from those of all-electron PySCF, whose whole core relaxes, by 0.03 eV for O (2%; 8 molecules; 0.05 eV in the final-state part alone), 0.05 eV for C (1%; 10 molecules; 0.03 eV in the final-state part alone) and 0.18 eV for Si (7%; 6 molecules; 0.11 eV in the final-state part alone). In tests on a few insulators and semiconductors, a line moved by 0.03 eV on average and 0.16 at most with the holes twice as far apart, at the same coverage (21 holes, in PBEsol); by 0.03 eV on average and 0.10 at most with a thicker slab (9 holes, in PBEsol); by 0.01 eV on average and 0.08 at most with a finer k-mesh (15 holes, in PBEsol); by 0.03 eV on average and 0.13 at most with a cutoff of 600 eV and exact projectors (9 holes, in r²SCAN). Between our thin slabs of one compound, the distance of the substrate's own lines from each other varies by up to about 0.4 eV (0.7 in SrTiO₃). No shift of a surface species from a free molecule was checked against measurements, and such a one also has the error of the face's vacuum level. The lines are for this coverage, and include the field of the species in the other cells. In three PBEsol tests outside metals, a quarter of the coverage moved a line by 0.14 to 0.37 eV, or 14 to 27% of the species' change to the vacuum level. A line also depends on its structure: bonds 0.02 Å shorter moved one molecule's Hf 4f by 0.22 eV.", "substrate": {"about": "Its own lines are of a hole on one atom near the clean slab's middle, which is only 7 Å under its outermost atoms, moved by their initial-state shifts to the mean of that element's atoms there.", "binding_energy_eV": {"Si 2p3/2": {"r²SCAN": 107.84, "HSE06": 107.87, "PBEsol": 107.58}, "O 1s": {"r²SCAN": 537.27, "HSE06": 537.23, "PBEsol": 537.22}}, "electronic_permittivity_in_the_slab's_middle_in_r²SCAN": 2.2, "change_of_the_vacuum_level_from_the_clean_face's_in_r²SCAN_eV": -0.23}, "lines": [{"line": "O 1s", "atom": "O1", "which_is": "O in butanal (which has no bond to the surface), bonded to C", "atoms_like_it_with_itself": 1, "bond_lengths_ang": {"C": [1.22]}, "hydrogen_bonds": ["accepted from O, 1.69 Å from the H"], "height_over_the_clean_face's_outermost_heavy_atom_ang": -1.7, "doubt": "Its energy was slow to settle, probably as electrons drifted into a level that the hole pulls down. So every functional's value may include some or all of that transfer, and a measured line may be split, or lie higher. ", "binding_energy_eV": {"r²SCAN": 537.48, "HSE06": 537.49, "PBEsol": 537.52}, "shifts": [{"from": "the substrate's own line", "eV": {"r²SCAN": 0.21, "HSE06": 0.26, "PBEsol": 0.3}, "initial-state_part_in_r²SCAN_eV": 0.44, "final-state_part_in_r²SCAN_eV": -0.23}, {"from": "free butanal's O bonded to C", "eV": {"r²SCAN": -0.72, "HSE06": -0.72, "PBEsol": -0.77}, "initial-state_part_in_r²SCAN_eV": 0.51, "final-state_part_in_r²SCAN_eV": -1.23}], "in_r²SCAN": {"bader_charge_without_and_with_the_hole_e": [-1.17, -0.68], "species'_gain_of_bader_electrons_with_the_hole": 0.14, "correction_for_the_hole's_images_already_included_eV": 2.18}}, {"line": "C 1s", "atom": "C2", "which_is": "C in butanal (which has no bond to the surface), bonded to H, O and C", "atoms_like_it_with_itself": 1, "bond_lengths_ang": {"H": [1.1], "O": [1.22], "C": [1.49]}, "height_over_the_clean_face's_outermost_heavy_atom_ang": -1.3, "doubt": "Its energy was slow to settle, probably as electrons drifted into a level that the hole pulls down. So every functional's value may include some or all of that transfer, and a measured line may be split, or lie higher. ", "binding_energy_eV": {"r²SCAN": 292.77, "HSE06": 292.97, "PBEsol": 292.65}, "shifts": [{"from": "free butanal's C bonded to H, O and C", "eV": {"r²SCAN": -0.88, "HSE06": -0.82, "PBEsol": -0.94}, "initial-state_part_in_r²SCAN_eV": 0.31, "final-state_part_in_r²SCAN_eV": -1.19}], "in_r²SCAN": {"bader_charge_without_and_with_the_hole_e": [0.98, -0.06], "species'_gain_of_bader_electrons_with_the_hole": 0.16, "correction_for_the_hole's_images_already_included_eV": 2.19}}, {"line": "C 1s", "atom": "C3", "which_is": "C in butanal (which has no bond to the surface), bonded to 2 H and 2 C", "atoms_like_it_with_itself": 2, "bond_lengths_ang": {"H": [1.09, 1.09], "C": [1.52, 1.53]}, "height_over_the_clean_face's_outermost_heavy_atom_ang": -0.4, "binding_energy_eV": {"r²SCAN": 290.12, "HSE06": 290.13, "PBEsol": 290.12}, "shifts": [{"from": "free butanal's C bonded to 2 H and 2 C (the one at 290.87 eV in r²SCAN, 1.52 and 1.52 Å from its heavy neighbours)", "eV": {"r²SCAN": -0.76, "HSE06": -0.76, "PBEsol": -0.82}, "initial-state_part_in_r²SCAN_eV": 0.22, "final-state_part_in_r²SCAN_eV": -0.98}], "in_r²SCAN": {"bader_charge_without_and_with_the_hole_e": [0.03, -1.07], "species'_gain_of_bader_electrons_with_the_hole": 0.08, "range_of_the_like_atoms'_initial-state_shifts_from_this_one_eV": [0.0, 0.14], "correction_for_the_hole's_images_already_included_eV": 2.25}}, {"line": "C 1s", "atom": "C4", "which_is": "C in butanal (which has no bond to the surface), bonded to 3 H and C", "atoms_like_it_with_itself": 1, "bond_lengths_ang": {"H": [1.09, 1.09, 1.09], "C": [1.52]}, "height_over_the_clean_face's_outermost_heavy_atom_ang": 0.9, "binding_energy_eV": {"r²SCAN": 290.13, "HSE06": 290.14, "PBEsol": 290.11}, "shifts": [{"from": "free butanal's C bonded to 3 H and C", "eV": {"r²SCAN": -0.66, "HSE06": -0.65, "PBEsol": -0.71}, "initial-state_part_in_r²SCAN_eV": 0.13, "final-state_part_in_r²SCAN_eV": -0.79}], "in_r²SCAN": {"bader_charge_without_and_with_the_hole_e": [0.07, -1.09], "species'_gain_of_bader_electrons_with_the_hole": 0.06, "correction_for_the_hole's_images_already_included_eV": 2.35}}], "agreement_of_the_functionals": {"shifts_whose_sign_they_agree_on": 5, "shifts_whose_sign_they_disagree_on": 0, "their_mean_span": "0.08 eV, or 12% of the shifts' mean size"}, "clean_face's_top_atoms'_binding_energies_in_r²SCAN_eV": ["C bonded to 3 H and Si, 0.0 Å deep: 289.00", "O bonded to H and Si, 3.3 Å deep: 537.76", "O bonded to 2 Si, 2.7 Å deep: 536.72", "C bonded to 3 H and Si, 0.8 Å deep: 288.84", "C bonded to 3 H and Si, 1.9 Å deep: 288.60"], "structure": {"about": "In Å, with z along the outward normal. The atoms with lines are numbered, and the rest of the species and the slab's nearest atoms follow.", "cell_ang": [[12.857, 0.0, 0.0], [-2.052, 12.692, 0.0], [0.0, 0.0, 23.0]], "atoms": ["O1 0.00 0.00 0.00", "C2 -0.18 1.13 0.41", "C3 -2.03 2.60 1.37", "C4 -2.72 3.00 2.66", "C -1.05 1.44 1.59", "H -3.43 3.81 2.49", "H -2.00 3.33 3.41", "H -3.28 2.16 3.09", "H -2.77 2.30 0.62", "H -1.49 3.45 0.94", "H -1.56 0.53 1.91", "H -0.35 1.73 2.39", "H 0.34 1.98 -0.06", "H 1.26 -0.29 -1.09", "H -1.25 5.42 1.98", "H 0.65 3.99 1.68", "H -1.29 -1.76 1.15", "O 2.08 3.52 -0.97", "H -3.96 0.11 0.93", "H -2.43 -1.79 2.50", "H -1.99 3.65 -1.56", "O -1.64 2.76 -1.66", "O 2.07 -0.43 -1.63", "H 2.04 2.97 2.08", "H -3.06 -0.13 -0.56", "H 3.05 1.36 -0.24", "H -4.04 5.92 0.62", "C -2.13 -2.31 1.58", "C 1.73 3.98 1.80", "C -3.91 -0.50 0.03", "H 2.81 0.67 1.36", "C -0.98 6.46 1.81", "O -0.86 0.70 -3.04", "H -0.01 -3.20 -0.59", "H 0.59 -3.14 1.07", "Si 2.58 4.56 0.25", "C 3.56 1.08 0.68"]}, "run_times": ["the ground state of a slab in VASP, in PBEsol and then r²SCAN and then HSE06, with its answer to a field (173 atoms): 2,225 s on 16 vCPUs (AMD EPYC).", "a core hole of a slab in VASP, in PBEsol and then r²SCAN and then HSE06, 4 runs (173 atoms): 1,078 to 1,668 s each on 16 vCPUs (AMD EPYC, Intel Xeon)."]}